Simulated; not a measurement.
{"formula": "RbNa(SH)2", "space_group": "I4/m", "property": "Bader charges", "method": {"name": "r²SCAN, with Bader's analysis of the density", "program": "our DFT code", "known_error": "In our tests on over 100 crystals, our DFT code's and VASP's mean charges of an element differed by 0.01 e in the median, and by about 0.3 e at most, in perchlorates, where our DFT code's match a calculation with all the electrons."}, "notes": ["A Bader charge is not an oxidation state: in a salt it's usually smaller, and in an alloy it also counts how the atoms share the space.", "Our own script averages the atoms' charges, and gives any maximum of the density on a bond between two like atoms of a non-metal or metalloid to those atoms.", "The remaining notes are on the crystal's structure and ground state.", "The gap in r²SCAN is typically 20 to 30% too narrow, by our tests."], "values": {"mean_charges_e": {"Rb": 0.82, "Na": 0.86, "H": -0.05, "S": -0.79}, "mean_basin_volumes_Å3": {"Rb": 28.4, "Na": 10.4, "H": 7.1, "S": 37.0}}, "structure": {"cell": {"a": 7.846, "c": 8.244}, "sites": [["Rb", "4e", 0, 0, 0.2345], ["Na", "4d", 0, 0.5, 0.25], ["H", "8h", 0.2679, 0.3269, 0], ["S", "8h", 0.1684, 0.665, 0]], "relaxed_in": "r²SCAN", "starting_structure": "a calculated one, made by putting other elements into a structure from the Materials Project or the Crystallography Open Database and relaxing it with the learned potential PET-OMat"}, "ground_state": {"method": "r²SCAN", "program": "our DFT code", "energy_above_hull_meV_per_atom": 11, "magnetic_order": "none"}, "run_times": {"this_property": ["Our DFT code, r²SCAN single point with Bader charges (12 atoms, 192 k-points): 11 s on 4 vCPUs (Intel Xeon)."]}}